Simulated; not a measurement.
{"step": "cyclo[C(CHCH2)CHCHCHCH]* → cyclo[C(CHCH)CHCHCHCH]* + H*", "face": "CoAl(110)", "about": "Part of a network of reactions for the thermal atomic layer deposition of CoAl on itself. The slab was cut from the crystal at rev-vdW-DF2's lattice (a = 2.839 Å), and is 6.2 Å thick, with its lowest 50% of atoms held and Al and Co outermost. It's the face that NiAl and RhAl have lowest in rev-vdW-DF2, and its surface energy is 5% above that of CoAl's own lowest, (210), at the middle of the film's range of chemical potentials. In rev-vdW-DF2's tests of this slab with Cl, CO and an adatom, a finer k-mesh than the energies' moved an energy of adsorption by up to 0.02 eV (0.8%), a wider cell (where the site was the same) by 0.006 eV (0.3%), and more held layers by 0.04 eV (1.9%), where the percentages are of those energies' mean size. The clean slab has no moment in rev-vdW-DF2, but r²SCAN+rVV10 has a magnetic state that is 41 meV an atom lower, which isn't used.", "method": "Plane-wave PAW DFT in our DFT code. rev-vdW-DF2 made the structures and vibrations, from starts that learned potentials proposed, and r²SCAN+rVV10, optB88-vdW and RPBE are single points on those structures. optB88-vdW is close kin to rev-vdW-DF2, so their agreement shows little, and RPBE has no dispersion, so it binds large fragments too weakly. A star marks what is adsorbed. Each fragment is alone in its cell on a clean face, where a film that grows is crowded and rough. Energies are electronic, with no zero-point energy unless they say so. The slab is Al32Co32, with its lowest 32 atoms held, in a cell of 0.91 nm² by 22.5 Å, with a dipole correction. Its k-mesh is 2×2 shifted for structures and 3×3 shifted for energies, which are extrapolated from a Gaussian smearing of 0.2 eV. Each energy had a search for lower electronic states. rev-vdW-DF2's also tested for a magnet, and the other methods have spin only where it found one. Wavenumbers are with the slab held still, so by the reduced mass the stretch of a bond to one of its atoms is too low, by up to about half where that atom is much the lighter. Reactants and products are each at their lowest found, and apart, from runs that aren't among those timed here. Atoms count as bonded within 1.22 times the sum of their covalent radii plus 0.1 Å, and hollows of different stacking aren't told apart.", "search": "The learned potential PET-MAD began 18 scans and 40 guesses with the bonds half made, and refined the lowest, which it also tried at 24 other places. Another learned potential climbed from 32 copies of the lowest tops. DFT tried 1 of the lowest paths, and a lower one may exist. Moves between sites and conformers are taken to be faster than the step. One calculator jumped between all these structures, which is the likely cause of any warning on its trajectory's energy.", "known_errors": ["Against 15 barriers of small molecules on Ru, Rh, Ir and NiAl, derived from measurements (three are those of functionals that match molecular beams, one of them RPBE), the mean absolute error was 0.41 eV (46% of the mean size) in rev-vdW-DF2, 0.50 (55%) in r²SCAN+rVV10, 0.35 (39%) in optB88-vdW and 0.16 (18%) in RPBE. On average rev-vdW-DF2 put the 7 from the gas 0.56 eV (77%) too low, the 5 splittings on the surface 0.29 eV (31%) too low and the 3 recombinations 0.28 eV (22%) too high. In rev-vdW-DF2, 29 differences between them of over 0.2 eV (0.87 on average) were 58% off, and 86% had the right sign. So rev-vdW-DF2 missed our pass mark (0.2 eV and 25%, with differences under 50% off and 85% right in sign). RPBE met it. Trends between faces are barely tested. No measured case had a halogen, a precursor or a large ligand, or was on Mo or a silicide.", "A random 162 steps were searched again on PET-MAD alone, about three times as hard and from another seed. In rev-vdW-DF2 its top was over 0.1 eV lower (about 14% of a typical barrier) in 24, and that much higher in 11. Only 10 of the lower ones were converged saddles that lead to the products, and those were at most 0.5 eV lower.", "As a test of the program alone, VASP made r²SCAN+rVV10 single points on the same structures for 1099 steps of smaller fragments without spin. Its barriers differed from our DFT code's by a mean 0.004 eV (0.6% of their mean size), and by at most 0.03."], "outcome": "The top is a saddle that was converged on DFT's forces, with a negative curvature along its mode. DFT relaxations from its two sides gave the structures before and after it. Those could stop at 0.05 eV/Å, so either may be a shelf and no true minimum.", "top_above_the_reactants_eV": {"rev-vdW-DF2": 0.35, "r²SCAN+rVV10": 0.35, "optB88-vdW": 0.47, "RPBE": 0.46, "range": "0.12 eV, 29% of their mean size (0.12 eV without RPBE)"}, "reaction_energy_eV": {"rev-vdW-DF2": -0.23, "r²SCAN+rVV10": -0.23, "optB88-vdW": -0.13, "RPBE": -0.15, "range": "0.10 eV, 54% of their mean size (0.10 eV without RPBE)", "signs": "agree"}, "rates": {"about": "By transition-state theory, at kT/h over the highest in free energy of the top and the two sides, with no tunnelling, diffusion or count of equivalent paths. Where two fragments meet, a constant is per site, and is to be multiplied by both coverages. The adsorbate's atoms vibrate harmonically on a rigid slab, with imaginary modes and those under 50 cm⁻¹ raised to that, which understates the entropy of what is loosely bound.", "°C": [200, 300, 400], "forward": {"rev-vdW-DF2_zero_point_change_to_the_top_eV": -0.17, "rev-vdW-DF2_prefactor_over_the_top_at_300_°C_per_s": "1.0e+13", "log10_rate_constant_per_s": {"rev-vdW-DF2": [11.1, 11.5, 11.8], "r²SCAN+rVV10": [11.0, 11.4, 11.7], "optB88-vdW": [9.7, 10.4, 10.8], "RPBE": [9.9, 10.5, 10.9], "range": [1.4, 1.1, 1.0], "range_without_RPBE": [1.4, 1.1, 1.0]}}, "backward": {"rev-vdW-DF2_zero_point_change_to_the_top_eV": -0.01, "rev-vdW-DF2_prefactor_over_the_top_at_300_°C_per_s": "1.2e+13", "log10_rate_constant_per_s": {"rev-vdW-DF2": [6.9, 8.0, 8.8], "r²SCAN+rVV10": [6.9, 8.1, 8.8], "optB88-vdW": [6.7, 7.8, 8.6], "RPBE": [6.6, 7.8, 8.6], "range": [0.3, 0.3, 0.2], "range_without_RPBE": [0.2, 0.3, 0.2]}}}, "in_rev-vdW-DF2": {"apart": {"cyclo[C(CHCH2)CHCHCHCH]*": "C to 1 Co (×3); C to 1 Al (×2); C to 1 Al and 1 Co (×2)", "cyclo[C(CHCH)CHCHCHCH]*": "C to 1 Al and 2 Co; C to 1 Co (×4); C to 1 Al (×2)", "H*": "H to 2 Co"}, "along_the_path": {"before": {"eV_against_the_top_on_the_structures_mesh": -0.31, "parting_C1–H2_Å": 1.16, "bonded": "C to 1 Al and 2 Co; H to 1 Co; C to 1 Co (×4); C to 1 Al (×2)"}, "top": {"eV_against_the_top_on_the_structures_mesh": 0.0, "parting_C1–H2_Å": 1.68, "bonded": "C to 1 Al and 2 Co; H to 1 Co; C to 1 Co (×4); C to 1 Al; C to 1 Al and 1 Co"}, "after": {"eV_against_the_top_on_the_structures_mesh": -0.49, "parting_C1–H2_Å": 2.83, "bonded": "C to 1 Al and 2 Co; H to 2 Co; C to 1 Co (×4); C to 1 Al (×2)"}}, "at_the_top": {"bonds_to_the_slab_Å": {"C1–Co(s)": [1.97, 2.04], "C1–Al(s)": [2.34], "H2–Co(s)": [1.51], "C4–Co(s)": [2.16], "C6–Al(s)": [2.22], "C7–Co(s)": [2.11], "C9–Co(s)": [2.14], "C11–Co(s)": [2.09], "C13–Co(s)": [2.34], "C13–Al(s)": [2.44]}, "own_bonds_Å": {"C1–C4": 1.45, "C4–C6": 1.46, "C6–C7": 1.47, "C7–C9": 1.44, "C9–C11": 1.48, "C6–C13": 1.45, "C11–C13": 1.45}, "bader_charge_e": -1.48, "bader_charges_e": {"C1": -0.48, "C4": -0.14, "C6": -0.26, "C7": -0.17, "C9": -0.21, "C11": -0.15, "C13": -0.2}, "work_function_eV": {"clean": 5.0, "with_it": 4.07}, "d_band_centre_of_the_bonded_atoms_when_clean_eV": -0.72, "largest_move_of_a_slab_atom_Å": 0.22, "wavenumbers_cm-1": "710i 74 130 184 240 280 302 347 394 408 500 535 554 575 647 744 787 787 794 812 876 878 905 937 984 1023 1070 1131 1191 1197 1253 1270 1316 1339 1375 1899 2862 2992 3051 3063 3076 3096", "structure_Å": "C1 0.00 0.00 1.41; H2 1.33 1.02 1.37; H3 -0.69 0.54 2.09; C4 0.37 -1.31 1.89; H5 -0.34 -1.81 2.57; C6 1.73 -1.84 1.96; C7 2.03 -3.28 1.91; H8 1.36 -4.02 2.34; C9 3.47 -3.44 1.90; H10 3.96 -4.29 2.38; C11 4.09 -2.10 1.93; H12 5.00 -1.91 2.49; C13 3.00 -1.14 1.92; H14 3.11 -0.11 2.26; Al(s) -1.56 0.94 -0.06; Co(s) 0.94 0.89 -0.08; Co(s) -0.58 -1.30 -0.05; Al(s) 1.85 -1.41 -0.22; Co(s) 2.65 -3.77 -0.05; Co(s) 4.25 -1.43 -0.05"}}, "run_times": ["a search for a fragment's poses with the learned potential PET-MAD (78 atoms): 658 s on 16 vCPUs (Intel Xeon).", "a search for a step's saddles with the learned potential PET-MAD (78 atoms): 630 s on 16 vCPUs (Intel Xeon).", "rev-vdW-DF2 search for a saddle and its ends in our DFT code, with the learned potential PET-MAD choosing the steps (78 atoms): 295 s on 16 vCPUs (AMD EPYC).", "rev-vdW-DF2 relaxation of a slab in our DFT code (64 atoms): 17 s on 16 vCPUs (AMD EPYC).", "rev-vdW-DF2 single point on a slab in our DFT code, with a search for lower electronic states, 3 runs (64 to 78 atoms): 11 to 369 s each on 16 vCPUs (AMD EPYC).", "r²SCAN+rVV10 single point on a slab in our DFT code, with a search for lower electronic states, 2 runs (64 to 78 atoms): 62 to 220 s each on 16 vCPUs (AMD EPYC, Intel Xeon).", "optB88-vdW single point on a slab in our DFT code, with a search for lower electronic states, 2 runs (64 to 78 atoms): 23 to 60 s each on 16 vCPUs (AMD EPYC, Intel Xeon).", "RPBE single point on a slab in our DFT code, with a search for lower electronic states, 2 runs (64 to 78 atoms): 15 to 33 s each on 16 vCPUs (AMD EPYC, Intel Xeon).", "searches for saddles and their ends with a learned potential, and not DFT (78 atoms): 16 s on one shared H100.", "rev-vdW-DF2 force constants of an adsorbate by finite differences in our DFT code, 3 runs (78 atoms): 247 to 733 s each on 16 vCPUs (Intel Xeon)."]}